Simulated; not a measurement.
{"formula": "Bi2TeS5", "space_group": "Cmcm", "property": "refractive index and optical absorption", "method": {"name": "r²SCAN+rVV10 by independent particles, moved to HSE06's gap, without excitons, local fields, phonons or spin–orbit coupling", "program": "dft", "known_error": "In our tests on 54 crystals with direct gaps over 1.2 eV, it missed the refractive index measured below the gap by 3% on average, while Abbe numbers were about a quarter too high, and absorption near the edge was often only half the measured."}, "notes": ["Local fields would lower the index and the absorption most for light polarised perpendicular to its layers. In our tests on four layered semiconductors, that index less the one within the layers was 0.2 to 0.6 too high, so a large birefringence may be half the real one, and a small one many times too small or of the wrong sign. If p, d or f levels of Bi and Te form a band edge, spin–orbit coupling mixes them, which can brighten a weak or forbidden transition, though not one that parity forbids, and can shrink the spread between polarisations.", "Coordinates of k are in the reciprocal axes of the conventional cell.", "The remaining notes are on the crystal's structure and ground state.", "The ground state's two gaps alone don't show whether spin–orbit coupling has inverted the bands.", "Without spin–orbit coupling, the gap in r²SCAN+rVV10 of a compound of Pb, Bi or Po can be far wider than the real one, as it is in PbTe and Bi₂Te₃."], "caution": "Some of these results are doubtful; see the notes after them.", "values": {"refractive_index_at_long_wavelengths": 3.62, "electronic_permittivity": 13.8, "refractive_index_at_589_nm": 3.92, "refractive_index_at_589_nm_by_polarisation": {"along a": 4.7, "along b": 3.41, "along c": 3.66}, "birefringence_at_long_wavelengths": 1.853, "birefringence_at_589_nm": 1.291, "abbe_number": null, "onset_of_direct_absorption_at_1_per_μm_eV": 0.91, "onset_above_band_gap_eV": 0.24, "onset_of_direct_absorption_at_10_per_μm_eV": 1.01, "direct_absorption_at_589_nm_per_μm": 19, "efficiency_of_an_ideal_solar_cell_0.5_μm_thick_by_direct_absorption_percent": 19.2}, "structure": {"cell": {"a": 5.502, "b": 13.951, "c": 12.69}, "sites": [["Bi", "8f", 0, 0.1678, 0.0675], ["Te", "4c", 0, 0.8341, 0.25], ["S", "4c", 0, 0.2904, 0.25], ["S", "8f", 0, 0.0522, 0.6133], ["S", "8f", 0, 0.3144, 0.5579]], "relaxed_in": "r²SCAN+rVV10", "starting_structure": "a calculated one from the Alexandria database"}, "ground_state": {"method": "r²SCAN+rVV10", "program": "dft", "energy_above_hull_meV_per_atom": 122, "magnetic_order": "none"}, "notes_on_the_results": {"notes": ["Every transition is moved up by 0.28 eV, which makes the least direct gap 0.77 eV, as in HSE06. The band gap in HSE06 is 0.67 eV, and without phonons nothing is absorbed between the two.", "The transition across r²SCAN+rVV10's least direct gap, at a point near k = (0.52, 0.3, 0), is weak: its Kane energy 2|p|²/m is 0.06 eV, as a mean over polarisations (0.00 along a, 0.00 along b and 0.17 along c). The first transition at that point whose mean Kane energy is 1 eV or more lies 0.21 eV higher.", "Some polarisation reaches 1 per μm at 0.78 eV, and at 1.14 eV all of them do, a spread of 0.35 eV. By axis, it is first reached at 0.90 eV along a, 1.14 eV along b and 0.78 eV along c. In between, the strongest absorption falls back to 0.91 per μm, at 0.89 eV.", "Up to 8 eV, the mean ε₂, smoothed, has peaks of 13 at 1.1 eV and 14 at 2.9 eV.", "Light of 589 nm lies above the direct gap, so the index there is the real part of a complex one, which we haven't tested and which can change fast with the wavelength. The mean index rises by 0.2699 from 656 to 486 nm, for an Abbe number of 10.8, which doesn't count, since the crystal absorbs at or near those wavelengths.", "The mean indices, the absorption, its onsets and the efficiency are from n and k averaged over the three principal polarisations, whose permittivities are the eigenvalues of the complex tensor. The electronic permittivity is the mean of those eigenvalues in the static limit, and so needn't be the mean index squared. At 589 nm the three polarisations have indices of 3.41, 3.66 and 4.70, and coefficients 4πk/λ of 4.8, 5.3 and 48 per μm. Where the polarisations differ much, a real film or powder can be far from their mean, depending on its grains' size and orientation.", "Sunlight (AM1.5G) offers 61.1 mA/cm² above the band gap of 0.67 eV, of which a film 500 nm thick on a mirror, with no reflection at its front, absorbs 53.4 by direct transitions. With only the radiative loss of a perfect absorber with that gap, a film's efficiency would be 19.2%.", "Spin–orbit coupling, which is left out, narrows the least direct gap by 0.06 eV, and may move the onsets by as much.", "Spin–orbit coupling may invert these bands, which would make this spectrum's edge false.", "The onsets share the error of HSE06's gap. In our tests on 27 semiconductors to which it gave under 1 eV, HSE06 missed the measured gap by 0.2 eV on average."]}, "run_times": {"this_property": ["HSE06 single point with band energies (16 atoms, 40 k-points, bands at 5 k-points): 21 s on 32 vCPUs (AMD EPYC).", "r²SCAN+rVV10 single point with independent-particle optics, 2 runs (16 atoms, 80 k-points): 20 s (1 k-point for the optics, 22 empty bands) and 7.2 min (86 empty bands) on 16 vCPUs (AMD EPYC).", "Together these used 2.2 vCPU-hours."]}}